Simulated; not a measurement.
{"step": "CH3NH2* → CH2NH2* + H*", "face": "Ti₅Si₃(0001)", "about": "Part of a network of reactions for the thermal atomic layer deposition of Ti5Si3 on itself. The slab was cut from the crystal at rev-vdW-DF2's lattice (a = 7.444, c = 5.105 Å), and is 7.7 Å thick, with its lowest 53% of atoms held and Si and Ti outermost. In rev-vdW-DF2 it had the lowest surface energy of 13 endings of 3 low-index faces that aren't polar, each in its smallest cell, at chemical potentials midway between those of the film's equilibria with its two neighbouring solids. It's a magnet in rev-vdW-DF2, with up to 0.3 μB on an atom, and the learned potentials that proposed its structures take no spin. In rev-vdW-DF2's tests of this slab with Cl, CO and an adatom, a finer k-mesh than the energies' moved an energy of adsorption by up to 0.005 eV (0.2%), and more held layers by 0.08 eV (3.8%), where the percentages are of those energies' mean size. The moments lie in the slab's held underside, and the calculated crystal has none. They vary by a few μB a cell with the method and the k-mesh, at little cost in energy. r²SCAN+rVV10 would make the clean slab a stronger magnet, and 10 meV an atom lower than without spin, but that state isn't used.", "method": "Plane-wave PAW DFT in our DFT code. rev-vdW-DF2 made the structures and vibrations, from starts that learned potentials proposed, and r²SCAN+rVV10, optB88-vdW and RPBE are single points on those structures. optB88-vdW is close kin to rev-vdW-DF2, so their agreement shows little, and RPBE has no dispersion, so it binds large fragments too weakly. A star marks what is adsorbed. Each fragment is alone in its cell on a clean face, where a film that grows is crowded and rough. Energies are electronic, with no zero-point energy unless they say so. The slab is Ti54Si36, with its lowest 48 atoms held, in a cell of 1.44 nm² by 25 Å, with a dipole correction. Its k-mesh is 2×2 shifted for structures and 3×3 shifted for energies, which are extrapolated from a Gaussian smearing of 0.2 eV. Each energy had a search for lower electronic states. rev-vdW-DF2's also tested for a magnet, and the other methods have spin only where it found one. Wavenumbers are with the slab held still, so by the reduced mass the stretch of a bond to one of its atoms is too low, by up to about half where that atom is much the lighter. Reactants and products are each at their lowest found, and apart, from runs that aren't among those timed here. Free molecules and solids were relaxed in rev-vdW-DF2 too, in cells and meshes of their own, and each method has one cutoff for them and the slab. Atoms count as bonded within 1.22 times the sum of their covalent radii plus 0.1 Å, and hollows of different stacking aren't told apart.", "search": "The learned potential PET-MAD began 18 scans and 40 guesses with the bonds half made, and refined the lowest, which it also tried at 24 other places. Another learned potential climbed from 32 copies of the lowest tops. DFT tried 1 of the lowest paths, and a lower one may exist. Moves between sites and conformers are taken to be faster than the step. One calculator jumped between all these structures, which is the likely cause of any warning on its trajectory's energy.", "known_errors": ["Against 15 barriers of small molecules on Ru, Rh, Ir and NiAl, derived from measurements (three are those of functionals that match molecular beams, one of them RPBE), the mean absolute error was 0.41 eV (46% of the mean size) in rev-vdW-DF2, 0.50 (55%) in r²SCAN+rVV10, 0.35 (39%) in optB88-vdW and 0.16 (18%) in RPBE. On average rev-vdW-DF2 put the 7 from the gas 0.56 eV (77%) too low, the 5 splittings on the surface 0.29 eV (31%) too low and the 3 recombinations 0.28 eV (22%) too high. In rev-vdW-DF2, 29 differences between them of over 0.2 eV (0.87 on average) were 58% off, and 86% had the right sign. So rev-vdW-DF2 missed our pass mark (0.2 eV and 25%, with differences under 50% off and 85% right in sign). RPBE met it. Trends between faces are barely tested. No measured case had a halogen, a precursor or a large ligand, or was on Mo or a silicide.", "A random 162 steps were searched again on PET-MAD alone, about three times as hard and from another seed. In rev-vdW-DF2 its top was over 0.1 eV lower (about 14% of a typical barrier) in 24, and that much higher in 11. Only 10 of the lower ones were converged saddles that lead to the products, and those were at most 0.5 eV lower.", "As a test of the program alone, VASP made r²SCAN+rVV10 single points on the same structures for 1099 steps of smaller fragments without spin. Its barriers differed from our DFT code's by a mean 0.004 eV (0.6% of their mean size), and by at most 0.03."], "outcome": "The top is a saddle that was converged on DFT's forces, with a negative curvature along its mode. DFT relaxations from its two sides gave the structures before and after it. Those could stop at 0.05 eV/Å, so either may be a shelf and no true minimum.", "top_above_the_reactants_eV": {"rev-vdW-DF2": 0.54, "r²SCAN+rVV10": 0.59, "optB88-vdW": 0.62, "RPBE": 0.84, "range": "0.30 eV, 46% of their mean size (0.08 eV without RPBE)"}, "top_above_the_free_molecule_eV": {"rev-vdW-DF2": -0.89, "r²SCAN+rVV10": -0.94, "optB88-vdW": -0.82, "RPBE": 0.0, "range": "0.94 eV, 142% of their mean size (0.12 eV without RPBE)", "signs": "too near zero to tell"}, "reaction_energy_eV": {"rev-vdW-DF2": -1.79, "r²SCAN+rVV10": -1.9, "optB88-vdW": -1.69, "RPBE": -1.28, "range": "0.62 eV, 37% of their mean size (0.21 eV without RPBE)", "signs": "agree"}, "rates": {"about": "By transition-state theory, at kT/h over the highest in free energy of the top and the two sides, with no tunnelling, diffusion or count of equivalent paths. Where two fragments meet, a constant is per site, and is to be multiplied by both coverages. The adsorbate's atoms vibrate harmonically on a rigid slab, with imaginary modes and those under 50 cm⁻¹ raised to that, which understates the entropy of what is loosely bound.", "°C": [200, 300, 400], "forward": {"rev-vdW-DF2_zero_point_change_to_the_top_eV": -0.18, "rev-vdW-DF2_prefactor_over_the_top_at_300_°C_per_s": "1.8e+12", "log10_rate_constant_per_s": {"rev-vdW-DF2": [8.4, 9.1, 9.6], "r²SCAN+rVV10": [7.9, 8.7, 9.2], "optB88-vdW": [7.5, 8.4, 9.0], "RPBE": [5.1, 6.4, 7.3], "range": [3.3, 2.7, 2.3], "range_without_RPBE": [0.9, 0.7, 0.6]}}, "backward": {"rev-vdW-DF2_zero_point_change_to_the_top_eV": -0.02, "rev-vdW-DF2_prefactor_over_the_top_at_300_°C_per_s": "7.2e+13", "log10_rate_constant_per_s": {"rev-vdW-DF2": [-10.8, -6.4, -3.3], "r²SCAN+rVV10": [-12.5, -7.8, -4.5], "optB88-vdW": [-10.6, -6.3, -3.2], "RPBE": [-8.7, -4.7, -1.8], "range": [3.8, 3.1, 2.7], "range_without_RPBE": [1.9, 1.5, 1.3]}}, "from_the_gas": {"about": "Of an ideal gas that is trapped at every collision, and then either leaves or takes this step, on 15 sites a nm².", "collisions_per_site_and_s_at_10_Pa": [14000.0, 13000.0, 12000.0], "log10_chance_per_collision": {"rev-vdW-DF2": [0.0, 0.0, 0.0], "r²SCAN+rVV10": [0.0, 0.0, 0.0], "optB88-vdW": [0.0, 0.0, 0.0], "RPBE": [-3.3, -3.3, -3.3], "range": [3.3, 3.3, 3.3], "range_without_RPBE": [0.0, 0.0, 0.0]}}}, "in_rev-vdW-DF2": {"apart": {"CH3NH2*": "N to 1 Ti", "CH2NH2*": "C to 3 Ti; N to 1 Ti", "H*": "H to 3 Ti"}, "along_the_path": {"before": {"eV_against_the_top_on_the_structures_mesh": -0.47, "parting_C1–H4_Å": 1.1, "bonded": "N to 1 Ti"}, "top": {"eV_against_the_top_on_the_structures_mesh": 0.0, "parting_C1–H4_Å": 1.51, "bonded": "C to 1 Ti; H to 3 Ti; N to 1 Ti"}, "after": {"eV_against_the_top_on_the_structures_mesh": -0.55, "parting_C1–H4_Å": 2.43, "bonded": "C to 1 Ti; H to 3 Ti; N to 1 Ti"}}, "at_the_top": {"bonds_to_the_slab_Å": {"C1–Ti(s)": [2.42], "H4–Ti(s)": [1.92, 2.08, 2.08], "N5–Ti(s)": [2.17]}, "own_bonds_Å": {"C1–H2": 1.09, "C1–H3": 1.09, "C1–N5": 1.43, "N5–H6": 1.02, "N5–H7": 1.02}, "bader_charge_e": -0.36, "bader_charges_e": {"C1": 0.23, "H2": 0.05, "H3": 0.05, "H4": -0.39, "N5": -1.11, "H6": 0.41, "H7": 0.41}, "work_function_eV": {"clean": 4.54, "with_it": 3.82}, "d_band_centre_of_the_bonded_atoms_when_clean_eV": 0.95, "moment_of_the_cell_μB": {"clean": 2.07, "with_it": 0.66}, "largest_move_of_a_slab_atom_Å": 0.24, "wavenumbers_cm-1": "976i 82 96 154 296 415 489 655 748 951 1046 1080 1097 1285 1292 1399 1547 3009 3089 3377 3480", "structure_Å": "C1 0.00 0.00 2.17; H2 -0.84 0.57 2.57; H3 0.06 -1.01 2.58; H4 -0.51 -0.32 0.80; N5 1.24 0.71 2.20; H6 1.21 1.67 2.53; H7 2.05 0.19 2.55; Ti(s) 1.01 0.56 0.04; Ti(s) -0.58 -2.12 -0.25; Ti(s) -2.10 0.52 -0.25"}}, "notes": ["No barrier was sought between the gas and its adsorbed state."], "doubts": ["Some of these results are doubtful; see the notes after them."], "notes_on_the_results": {"doubts": ["CH3NH2* has no spin in r²SCAN+rVV10, which would make the slab a stronger magnet. Its energy includes rev-vdW-DF2's change with spin less the clean slab's, of -0.01 eV.", "CH3NH2* had the program's warning on its electronic state: unconfirmed state.", "CH2NH2* has no spin in r²SCAN+rVV10, which would make the slab a stronger magnet. Its energy includes rev-vdW-DF2's change with spin less the clean slab's, of -0.02 eV.", "CH2NH2* had the program's warning on its electronic state: unconfirmed state.", "H* has no spin in r²SCAN+rVV10, which would make the slab a stronger magnet. Its energy includes rev-vdW-DF2's change with spin less the clean slab's, of -0.03 eV.", "H* had the program's warning on its electronic state: changed order, unconfirmed state.", "The top has no spin in r²SCAN+rVV10, which would make the slab a stronger magnet. Its energy includes rev-vdW-DF2's change with spin less the clean slab's, of -0.01 eV.", "The top had the program's warning on its electronic state: unconfirmed state."]}, "run_times": ["a search for a fragment's poses with the learned potential PET-MAD (97 atoms): 211 s on 16 vCPUs (Intel Xeon).", "a search for a step's saddles with the learned potential PET-MAD (97 atoms): 703 s on 16 vCPUs (Intel Xeon).", "rev-vdW-DF2 search for a saddle and its ends in our DFT code, with the learned potential PET-MAD choosing the steps (97 atoms): 4,647 s on 16 vCPUs (Intel Xeon).", "rev-vdW-DF2 relaxation of a slab in our DFT code (90 atoms): 360 s on 16 vCPUs (AMD EPYC).", "rev-vdW-DF2 single point on a slab in our DFT code, with a search for lower electronic states, 5 runs (90 to 97 atoms): 38 to 9,352 s each on 16 vCPUs (AMD EPYC, Intel Xeon).", "r²SCAN+rVV10 single point on a slab in our DFT code, with a search for lower electronic states, 2 runs (90 to 97 atoms): 334 to 367 s each on 16 vCPUs (Intel Xeon).", "optB88-vdW single point on a slab in our DFT code, with a search for lower electronic states, 2 runs (90 to 97 atoms): 889 to 3,859 s each on 16 vCPUs (AMD EPYC, Intel Xeon).", "RPBE single point on a slab in our DFT code, with a search for lower electronic states, 2 runs (90 to 97 atoms): 1,170 to 1,175 s each on 16 vCPUs (AMD EPYC).", "searches for saddles and their ends with a learned potential, and not DFT (97 atoms): 18 s on one shared H100.", "rev-vdW-DF2 force constants of an adsorbate by finite differences in our DFT code, 2 runs (97 atoms): 1,008 to 1,100 s each on 16 vCPUs (AMD EPYC, Intel Xeon)."]}